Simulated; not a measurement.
{"formula": "Au3GaSn", "space_group": "P2_1/m", "property": "Mössbauer parameters", "of": {"nucleus": "119Sn"}, "method": {"name": "r²SCAN", "program": "dft", "known_error": "In our tests its isomer shifts missed 27 measured ones by 0.12 mm/s on average, and its splittings were typically a quarter off, and too large for tin(II)."}, "notes": ["The parameters are for atoms at rest. Velocities are for the γ ray of 23.87 keV. The splitting has the sign of eQVzz, for the excited level's tabulated quadrupole moment Q of −132 mb (Stone, IAEA, INDC(NDS)-0833, 2021).", "The isomer shift is against CaSnO₃ or SnO₂, from the density at the nucleus by a straight line that is fitted to the measured shifts of 27 sites. How well it ranks similar crystals hasn't been tested.", "Spin–orbit coupling is left out, which can move the gradients at and beside Au and Sn. In our tests it moved some heavy elements' by next to nothing, and Bi's in Bi₂Se₃ by over half."], "values": {"sites": {"Sn": {"isomer_shift_mm_per_s": 2.13, "quadrupole_splitting_mm_per_s": -0.39, "Vzz_1e21_V_per_m2": 4.41, "asymmetry": 0.64, "Vzz_axis": "along b"}}}, "structure": {"cell": {"a": 5.566, "b": 4.145, "c": 8.809, "beta": 94.43}, "sites": [["Au", "2e", 0.0339, 0.25, 0.2191], ["Au", "2e", 0.1858, 0.25, 0.5476], ["Au", "2e", 0.7061, 0.25, 0.9641], ["Ga", "2e", 0.2558, 0.25, 0.8506], ["Sn", "2e", 0.6666, 0.25, 0.6454]], "relaxed_in": "r²SCAN", "starting_structure": "a calculated one from the Alexandria database"}, "ground_state": {"method": "r²SCAN", "program": "dft", "energy_above_hull_meV_per_atom": 44, "magnetic_order": "none"}, "notes_on_the_results": {"notes": ["By Löwdin's projections, Sn's valence shell holds 1.59 s and 2.74 p electrons, of which the p orbital along the axis of Vzz holds 0.88 electrons, and the two across it 0.93 each on average. These counts move charge from anions to cations, so they compare only between sites with like neighbours, and to about 0.03 electron. In our tests an imbalance of under 0.2 electron followed the gradient poorly. In a few test crystals an s electron was worth about +3.6 mm/s of shift, and a p electron −0.4."]}, "run_times": {"this_property": ["r²SCAN single point with electric field gradients, 2 runs (10 atoms): 44 s (972 k-points) and 59 s (2,002 k-points) on 16 vCPUs (Intel Xeon).", "r²SCAN single point (10 atoms, 420 k-points): 28 s on 16 vCPUs (Intel Xeon).", "Together these used 35 vCPU-minutes."]}}